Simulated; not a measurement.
{"formula": "MgHfIr2", "space_group": "P4/mmm", "property": "Mössbauer parameters", "of": {"nucleus": "193Ir"}, "method": {"name": "r²SCAN", "program": "dft", "known_error": "These runs use's own PAW data, which differ from the ground state's."}, "notes": ["Spin–orbit coupling is left out, which can move the gradients at and beside Hf and Ir. In our tests it moved some heavy elements' by next to nothing, and Bi's in Bi₂Se₃ by over half."], "structure": {"cell": {"a": 3.219, "c": 6.212}, "sites": [["Mg", "1a", 0, 0, 0], ["Hf", "1b", 0, 0, 0.5], ["Ir", "2h", 0.5, 0.5, 0.2491]], "relaxed_in": "r²SCAN", "starting_structure": "a calculated one from the Open Quantum Materials Database"}, "values": {"sites": {"Ir": {"isomer_shift_mm_per_s": 0.47, "quadrupole_splitting_mm_per_s": -2.03, "Vzz_1e21_V_per_m2": -13.1, "asymmetry": 0, "Vzz_axis": "along c"}}}, "ground_state": {"method": "r²SCAN", "program": "dft", "energy_above_hull_meV_per_atom": 35, "magnetic_order": "none"}, "notes_on_the_results": {"notes": ["The parameters are for atoms at rest. Velocities are for the γ ray of 73 keV. The splitting has the sign of eQVzz, for the ground level's tabulated quadrupole moment Q of +751 mb (Stone, IAEA, INDC(NDS)-0833, 2021).", "By Löwdin's projections in the DFT code, Ir's d orbitals hold 8.23 electrons, and dxy + dx²−y² − (dxz + dyz)/2 − dz² is −0.02, with z along the axis of Vzz. These counts move charge from anions to cations, so they compare only between sites with like neighbours, and to about 0.03 electron. A positive imbalance makes Vzz more positive, but uneven p orbitals, which aren't counted, often outweigh it.", "The isomer shift is against Ir metal, from the density at the nucleus by a straight line that is fitted to the measured shifts of 7 sites. So few sites make the known error itself unsure, and five of them are complex ions, which we calculated in salts of our own choice.", "The remaining notes are on the crystal's structure and ground state.", "The crystal lies 35 meV per atom above another structure of this formula, one from the Materials Project in space group Fm-3m."]}, "run_times": {"this_property": ["r²SCAN single point with electric field gradients (4 atoms, 15,552 k-points): 3.5 min on 4 vCPUs (Intel Xeon).", "r²SCAN single point with electric field gradients on a coarser k-mesh as a check (4 atoms, 5,832 k-points): 41 s on 4 vCPUs (Intel Xeon).", "r²SCAN single point (4 atoms, 3,150 k-points): 29 s on 4 vCPUs (Intel Xeon).", "Together these used 19 vCPU-minutes."]}}